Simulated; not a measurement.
{"formula": "KCeSe4", "space_group": "P4/nbm", "property": "lattice thermal conductivity", "of": {"temperature_K": 600}, "method": {"name": "the phonons' Boltzmann equation with three-phonon, four-phonon and isotope scattering but none by spins, and wave-like tunnelling between branches, on forces from r²SCAN+rVV10", "program": "The DFT code, phono3py 4.13 and FourPhonon 1.3, with our own scripts for the force constants", "known_error": "In our tests near 300 K, some in PBEsol, crystals that were too anharmonic for this method or had imaginary modes came out at 0.3 to 4 times the measured value."}, "notes": ["The crystal is taken as perfectly ordered, and any mixing of its elements on one kind of site, as in a solid solution, would usually lower the conductivity, and greatly if their masses differ widely.", "Wavevectors q are in the reciprocal axes of the conventional cell.", "The remaining notes are on the crystal's structure and ground state.", "r²SCAN leaves the 4f electron of trivalent Ce at the Fermi level, which can make an insulator a metal. A partly filled 4f shell has several states in r²SCAN, and a calculation can end in one that is up to 0.1 eV per atom above the lowest.", "Beside the open 4f shell of trivalent Ce, Eu or Yb, the gap in r²SCAN+rVV10 usually opens at the 4f levels, and was 4 to 8 times too narrow in our tests on five oxides.", "r²SCAN+rVV10 can choose the wrong magnetic order, or give one to a crystal that really has none."], "caution": "Some of these results are doubtful; see the notes after them.", "structure": {"origin_choice": 2, "cell": {"a": 6.372, "c": 8.245}, "sites": [["K", "2a", 0.25, 0.25, 0], ["Ce", "2b", 0.25, 0.25, 0.5], ["Se", "8m", 0.1169, 0.8831, 0.2827]], "relaxed_in": "r²SCAN+rVV10", "starting_structure": "a calculated one from the Materials Project"}, "values": {"conductivity_W_per_m_K": null}, "ground_state": {"method": "r²SCAN+rVV10", "program": "dft", "energy_above_hull_meV_per_atom": 21, "magnetic_order": "antiferromagnetic", "kind_of_order_is_decided_in_this_method": false}, "notes_on_the_results": {"notes": ["The conductivity isn't settled, since in displacements as large as thermal motion's at 600 K the cubic forces are 31.4% of the harmonic ones, and we trust force constants of the lattice at rest only up to 30%. Its phonons' widths are on average 4.7% of their frequencies. The fitted force constants give no imaginary phonon.", "The solution itself came to 1.04 W/(m K), as a mean over directions. That and the figures below may be far off, and count as no values. In our tests, crystals that were too anharmonic mostly came out at 0.4 to 0.9 times their measured conductivities, but CuI at 4 times. The force constants were fitted to the forces in 40 randomly displaced supercells, with Born charges found by perturbation theory with PBEsol+U, on the crystal as relaxed in that, with a U of 4 eV on Ce.", "By direction, the solution came to 1.32 W/(m K) in the plane of a and b, and 0.47 along c.", "The forces are those of the antiferromagnetic state that was calculated, at 0 K. Its spins then have less symmetry than the crystal, so the fit averages the force constants over their domains, and misses the harmonic forces by 2.9%. Heat that the spins carry is left out, and so is their scattering of phonons. That scattering would lower the lattice's part, above all where the spins are disordered. In our test at 300 K, MnF₂, MnO and MnTe, and NiO and Fe₂O₃ with a U, came out at 0.7 to 1.4 times their measured conductivities, but Cr₂O₃ at 3.4 times.", "The heat capacity is 1.47 MJ/(m³ K). In displacements as large as classical thermal motion's, the cubic forces are 31% of the harmonic ones. The strongest bonds set that figure, which says little of a loosely held atom. Over all the modes, most of which carry little heat, the phonons' widths are on average 4.7% of their frequencies. Four-phonon collisions make 14% of the scattering of those that carry the heat.", "Half of the heat is carried by phonons below 45 cm⁻¹, and nine tenths below 101, in a spectrum that reaches 259 and whose widest gap runs from 175 to 242. Half is carried by free paths of over 7.9 nm, in modes that hold 1.7% of the heat capacity. Half is carried by phonons that are faster than 2.0 km/s, and half by those that live longer than 3.7 ps. These medians follow whichever modes still carry the heat, so more scattering can raise them. Those figures are of the mean over directions. In the worst one, half of the heat is carried by modes that hold 0.29% of the heat capacity, and the carriers' velocities have a median component that way of 1.2 km/s, and their lifetimes a median of 5.7 ps. In the best, those are 1.2%, 1.7 km/s and 3.6 ps.", "By frequency, in steps of 20 cm⁻¹ from zero, the shares of the heat are 19, 24, 26, 12, 8 and 6%, with 4% above 120. By branch, counted from the lowest at each wavevector, the first 6 carry 18, 26, 23, 7, 4 and 1%, and the other 30 together 21%.", "These are the 8 modes with the largest shares of the heat on this mesh of 847 wavevectors, each with its number of equivalent wavevectors, its frequency, speed and lifetime, and their joint share: branch 3 at q = (1/11, 0, 0), ×4, 19 cm⁻¹, 3.9 km/s, 26 ps, 4.4%; branch 2 at q = (1/11, 0, 0), ×4, 14 cm⁻¹, 2.9 km/s, 35 ps, 3.4%; branch 1 at q = (1/11, 0, 1/7), ×8, 16 cm⁻¹, 2.0 km/s, 30 ps, 2.9%; branch 3 at q = (1/11, 1/11, 0), ×4, 30 cm⁻¹, 4.4 km/s, 13 ps, 2.5%; branch 3 at q = (2/11, 1/11, 1/7), ×16, 46 cm⁻¹, 3.7 km/s, 4.2 ps, 1.9%; branch 2 at q = (1/11, 0, 1/7), ×8, 17 cm⁻¹, 2.6 km/s, 12 ps, 1.8%; branch 3 at q = (1/11, 1/11, 1/7), ×8, 33 cm⁻¹, 3.9 km/s, 5.8 ps, 1.7%; branch 3 at q = (2/11, 1/11, 0), ×8, 45 cm⁻¹, 4.0 km/s, 5.5 ps, 1.4%. The modes nearest Γ also stand for the longer waves that the mesh misses, so their shares, and those of the lowest frequencies, depend on the mesh.", "It would be 15% higher without four-phonon scattering, 1% higher with one isotope of each element, and the same by relaxation times. Tunnelling between modes gives 18% of it, or 0.18 W/(m K), which is left out of the shares of the heat above. Our own correction for the longest sound waves, which phono3py's mesh samples poorly, gives 8% of the conductivity. In grains of 100 nm, whose walls scatter every phonon, it is 0.91 W/(m K), or 88% as much. That includes 0.18 W/(m K) of tunnelling, which was calculated again with the walls' scattering added to the modes' widths. Of the heat in those grains, tunnelling aside, half is carried below 49 cm⁻¹ and nine tenths below 107, and the lowest three branches carry 62%. With tunnelling, the conductivity within such a grain is 1.16 W/(m K) along a, 1.16 along b and 0.40 along c. Tunnelling isn't calculated again for the mean values without four-phonon scattering and with one isotope of each element, but is held at 0.18 W/(m K).", "By the fitted force constants, the lowest optical mode at Γ is 42 cm⁻¹, with 66% of its kinetic energy on Se and 33% on Ce; and the lowest mode of the waves that double the cell, at Z, is 26 cm⁻¹, moving the atoms mostly perpendicular to c, with 66% of its kinetic energy on Se and 34% on Ce. Under 40 cm⁻¹ the fit can be off by tens of cm⁻¹, and can hide a weak instability. A mode can be low because its atoms are heavy, so these shares needn't show which atom is held most loosely.", "At 600 K its phonons are strongly damped. Heat then also shifts their frequencies, which is left out, and can change the value by a third or more.", "Its harmonic spectrum, by frozen waves, isn't settled, since in the runs for the forces the crystal didn't keep the energy or the gap with which it relaxed. So its stability isn't known, and the same may have spoilt the numbers here.", "The remaining notes are on the crystal's structure and ground state.", "The magnetic order is undecided, since the lowest states are too close to rank with confidence.", "The gap depends on the order: in r²SCAN+rVV10 and on the same k-points, another state, with a net moment of 1.0 μB per formula unit, has a gap that is 0.16 eV narrower."]}, "run_times": {"this_property": ["Drawing of randomly displaced supercells: 1 s on 4 vCPUs (AMD EPYC).", "r²SCAN+rVV10 single point, 43 runs (spin-polarised): from 1.9 min (72 atoms, 4 k-points) to 25 min (120 atoms, 12 k-points) on 16 vCPUs (AMD EPYC), summing to 3.7 h.", "r²SCAN+rVV10 single point (120 atoms, 12 k-points, spin-polarised): 11 min on 32 vCPUs (AMD EPYC).", "PBEsol+U single point, 4 runs (24 atoms, 16 k-points, spin-polarised): from 24 s (light settings) to 52 s on 4 vCPUs (AMD EPYC), summing to 2.4 min.", "PBEsol+U single point, 2 runs (24 atoms, spin-polarised): 31 s (72 k-points) and 51 s (128 k-points) on 16 vCPUs (AMD EPYC).", "PBEsol+U search for the lowest filling of the orbitals, 2 runs (24 atoms, 9 k-points, spin-polarised, light settings): 18 s to 5.7 min each on 4 vCPUs (AMD EPYC).", "PBEsol+U relaxation (24 atoms, 32 k-points, spin-polarised, 6 steps): 2.2 min on 16 vCPUs (AMD EPYC).", "PBEsol+U single point with band energies, 3 runs (24 atoms, 72 k-points, spin-polarised): from 53 s (bands at 30 k-points) to 60 s (bands at 58 k-points) on 16 vCPUs (AMD EPYC), summing to 2.8 min.", "PBEsol+U DFPT permittivity and Born charges with their ground state (24 atoms, 32 k-points, 240-point k-mesh for the field's response in a reduced basis, spin-polarised): 23 min on 32 vCPUs (Intel Xeon).", "phono3py and FourPhonon, phonon Boltzmann transport with three-phonon scattering and randomly sampled four-phonon processes, after a fit of force constants to given forces (12 atoms, 847 three-phonon q-points): 3.8 min on 16 vCPUs (AMD EPYC).", "Together these used 80 vCPU-hours."]}}